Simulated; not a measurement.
{"formula": "CsCuTiSe3", "space_group": "P2_1/m", "property": "effective masses", "method": {"name": "r²SCAN+rVV10 without spin–orbit coupling or phonons, as the bare bands' conductivity masses, averaged over each edge's carriers at 300 K", "program": "The DFT code and BoltzTraP2 26.3.1"}, "notes": ["A carrier's mass is the harmonic mean over directions.", "The distance to the next band is the least at one k-point, among the states within 0.1 eV of the edge.", "Coordinates of k are in the reciprocal axes of the conventional cell.", "The remaining notes are on the crystal's structure and ground state.", "r²SCAN+rVV10 puts Cu's and Ag's filled d levels too high, so such a compound's gap is typically 0.6 to 1.1 eV too narrow, and can close."], "caution": "Some of these results are doubtful; see the notes after them.", "values": {"electron_mass_mₑ": 1.2, "electron_masses_by_direction_mₑ": {"along b": 0.47, "along [10−1]": 3.7, "at 7° from [101]": 7.0}, "electron_density_of_states_mass_mₑ": 2.0, "effective_density_of_conduction_states_at_300_K_per_cm3": 6.9e+19, "conduction_bottom_at": "zone-boundary point k = (0, 0, 0.5)", "distance_to_the_next_conduction_band_eV": 0.02, "hole_mass_mₑ": 0.72, "hole_masses_by_direction_mₑ": {"along b": 0.31, "along c": 1.1, "normal to the bc plane": 38}, "hole_density_of_states_mass_mₑ": 1.5, "effective_density_of_valence_states_at_300_K_per_cm3": 4.5e+19, "valence_top_at": "Γ", "distance_to_the_next_valence_band_eV": 0.22}, "structure": {"cell": {"a": 9.039, "b": 3.794, "c": 10.003, "beta": 117.45}, "sites": [["Cs", "2e", 0.0197, 0.25, 0.2662], ["Cu", "2e", 0.5234, 0.25, 0.6031], ["Ti", "2e", 0.4695, 0.25, 0.1614], ["Se", "2e", 0.3475, 0.25, 0.8668], ["Se", "2e", 0.6621, 0.25, 0.4373], ["Se", "2e", 0.7349, 0.25, 0.8592]], "relaxed_in": "r²SCAN+rVV10", "starting_structure": "a calculated one from the Alexandria database"}, "ground_state": {"method": "r²SCAN+rVV10", "program": "dft", "energy_above_hull_meV_per_atom": 17, "magnetic_order": "none"}, "notes_on_the_results": {"notes": ["The gap of these bands, 0.19 eV, is well under HSE06's with spin–orbit coupling, 0.69, so their edges may be other states than the real ones, or have other shapes."], "on_the_method": {"known_error": "These bands' gap is far from HSE06's, which our tests don't cover, and a light band's mass can then be off by a factor of two or more."}}, "run_times": {"this_property": ["r²SCAN+rVV10 single point with band energies, 6 runs (12 atoms, 72 k-points): from 15 s (bands at 52 k-points) to 31 s (bands at 320 k-points) on 16 vCPUs, summing to 2.1 min.", "BoltzTraP2, band interpolation and Boltzmann transport (12 atoms, 4 bands, 671 irreducible k-points): 19 s on 4 vCPUs (AMD EPYC).", "Together these used 35 vCPU-minutes."]}}